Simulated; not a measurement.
{"formula": "Nb3V2Rh", "space_group": "Cmmm", "property": "electric field gradients and quadrupole couplings", "method": {"name": "r²SCAN", "program": "dft", "known_error": "In our tests on 74 crystals, 83 quadrupole couplings of various elements lay typically 10% from the measured ones, and within 25% four times in five, though small ones can be far off."}, "notes": ["The gradients are for atoms at rest. Vzz is the tensor's principal value of largest size. A coupling is the size of eQVzz/h, for the isotope's tabulated quadrupole moment Q (Stone, IAEA, INDC(NDS)-0833, 2021). A site's number counts its element's sites in the structure's order."], "caution": "Some of these results are doubtful; see the notes after them.", "structure": {"cell": {"a": 4.452, "b": 13.36, "c": 6.325}, "sites": [["Nb", "4k", 0, 0, 0.2477], ["Nb", "8n", 0, 0.3346, 0.2439], ["V", "2b", 0.5, 0, 0], ["V", "2c", 0.5, 0, 0.5], ["V", "4i", 0, 0.1689, 0], ["Rh", "4j", 0, 0.1663, 0.5]], "relaxed_in": "r²SCAN", "starting_structure": "a calculated one from the Alexandria database"}, "values": {"sites": {"Nb1": {"Vzz_1e21_V_per_m2": -1.07, "asymmetry": 0.47, "Vzz_axis": "along b", "isotope": "93Nb", "quadrupole_coupling_size_MHz": 8.29, "highest_NQR_line_MHz": 1.36}, "Nb2": {"Vzz_1e21_V_per_m2": 2.14, "asymmetry": 0.16, "Vzz_axis": "towards a neighbouring V", "isotope": "93Nb", "quadrupole_coupling_size_MHz": 16.5, "highest_NQR_line_MHz": 2.75}, "V1": {"Vzz_1e21_V_per_m2": -0.8, "asymmetry": 0.39, "isotope": "51V", "quadrupole_coupling_size_MHz": 1.0, "highest_NQR_line_MHz": 0.212}, "V2": {"Vzz_1e21_V_per_m2": -3.91, "asymmetry": 0.21, "isotope": "51V", "quadrupole_coupling_size_MHz": 4.91, "highest_NQR_line_MHz": 1.05}, "V3": {"Vzz_1e21_V_per_m2": 4.19, "asymmetry": 0.26, "isotope": "51V", "quadrupole_coupling_size_MHz": 5.27, "highest_NQR_line_MHz": 1.12}, "Rh": {"Vzz_1e21_V_per_m2": -2.82, "asymmetry": 0.74}}}, "ground_state": {"method": "r²SCAN", "program": "dft", "energy_above_hull_meV_per_atom": 53, "magnetic_order": "none"}, "notes_on_the_results": {"notes": ["By Löwdin's projections, Nb1's d orbitals hold 4.38 electrons, and dxy + dx²−y² − (dxz + dyz)/2 − dz² is +0.12, with z along the axis of Vzz; Nb2's d orbitals hold 4.36 electrons, and dxy + dx²−y² − (dxz + dyz)/2 − dz² is −0.11, with z along the axis of Vzz. These counts move charge from anions to cations, so they compare only between sites with like neighbours, and to about 0.03 electron. A positive imbalance makes Vzz more positive, but uneven p orbitals, which aren't counted, often outweigh it.", "At V1, V2, V3 and Rh, a coarser mesh of k-points may change the gradient by up to a quarter, or by 0.04 × 10²¹ V/m² where it is small."]}, "run_times": {"this_property": ["r²SCAN single point with electric field gradients, 2 runs (12 atoms): 14 s (480 k-points) and 25 s (960 k-points) on 16 vCPUs (Intel Xeon).", "r²SCAN single point (12 atoms, 480 k-points): 16 s on 16 vCPUs (Intel Xeon).", "Together these used 15 vCPU-minutes."]}}